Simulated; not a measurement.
{"formula": "Au2SiS3", "space_group": "Pnnm", "property": "one free layer's structure and bands, and the energy to peel it off the crystal", "method": {"name": "r²SCAN+rVV10, with HSE06 for the gap that is marked so", "program": "dft", "known_error": "In our tests its exfoliation energies lay within the wide scatter of measurements for three crystals and 35% under the one measurement for a fourth, the gaps of 11 monolayers were on average a fifth narrower than tunnelling spectra give on a substrate (which itself narrows them), and the ionisation energies of three dichalcogenides were within 0.15 eV of the usual values on a substrate, so that with the narrow gaps their affinities came out 0.4 to 0.6 eV too large, while wide-gap BN's ionisation energy was 1.5 eV too small. Those tests were all without HSE06."}, "notes": ["Energies are for each Å² that the layer has in the crystal.", "Here k is in the reciprocal vectors of the layer's cell.", "The layer's other figures leave out spin–orbit coupling.", "The layer was relaxed with about 14 Å of vacuum between its images, keeping its symmetry, and wasn't tested for distortions or unstable vibrations. Its cell is converged to about 0.3% by its stress, with any steps made between relaxations in fixed cells.", "The space group and the ground state are the bulk crystal's, as are the sizes of the errors in the later notes, though their warnings about the method hold for the layer too.", "The remaining notes are on the crystal's structure and ground state.", "The gap in r²SCAN+rVV10 is typically 20 to 30% too narrow, by our tests.", "With spin–orbit coupling a gap in r²SCAN+rVV10 is usually too narrow, so it needn't be nearer the real one than the gap without."], "caution": "Some of these results are doubtful; see the notes after them.", "structure": {"free_layer": {"layer_group_in_its_standard_setting": "p112/m", "cell": {"a": 6.017, "b": 8.056, "gamma": 83.87}, "columns": ["element", "x", "y", "height_Å"], "atoms": [["Au", 0.0, 0.0, -1.673], ["Au", 0.5, 0.0, -1.502], ["Au", 0.5, 0.0, 1.502], ["Au", 0.0, 0.0, 1.673], ["Si", 0.1226, 0.3433, 0.0], ["Si", 0.8774, 0.6567, 0.0], ["S", 0.2205, 0.2185, -1.832], ["S", 0.7795, 0.7815, -1.832], ["S", 0.2307, 0.5885, 0.0], ["S", 0.7693, 0.4115, 0.0], ["S", 0.2205, 0.2185, 1.832], ["S", 0.7795, 0.7815, 1.832]], "relaxed_in": "r²SCAN+rVV10"}, "bulk_crystal": {"cell": {"a": 5.978, "b": 7.781, "c": 11.595}, "sites": [["Au", "4e", 0, 0, 0.1269], ["Au", "4f", 0, 0.5, 0.3492], ["Si", "4g", 0.3685, 0.3475, 0], ["S", "4g", 0.2754, 0.6144, 0], ["S", "8h", 0.2491, 0.7286, 0.3442]], "relaxed_in": "r²SCAN+rVV10", "starting_structure": "a guess, made by putting other elements into another crystal's structure, and relaxing or resizing it with learned potentials"}}, "values": {"exfoliation_energy_meV_per_Å2": 18.1, "exfoliation_energy_meV_per_atom": 70, "layer_band_gap_eV": 2.35, "layer_gap_is_direct": null, "layer_least_direct_gap_eV": 2.41, "layer_least_direct_gap_at": "a point near k = (0, 0.2)", "layer_band_gap_hse06_eV": 2.94, "layer_band_gap_with_spin_orbit_eV": 2.21, "layer_ionisation_energy_eV": 5.72, "layer_electron_affinity_eV": 3.37, "layer_magnetic_order": "none", "layer_thickness_between_outermost_nuclei_Å": 3.66, "layer_strain_when_freed_percent": {"least": -3.7, "greatest": 7.6}, "layer_spacing_in_the_crystal_Å": 5.8, "shortest_contact_between_layers_Å": 3.43}, "ground_state": {"method": "r²SCAN+rVV10", "program": "dft", "energy_above_hull_meV_per_atom": 60, "magnetic_order": "none"}, "notes_on_the_results": {"notes": ["The layer's gap comes out indirect, with its valence top at k = (0, 0.5) and its conduction bottom at a point near k = (0.02, 0.16), but by under 0.1 eV, too little for the method to settle.", "In HSE06, by the DFT code, at the same positions and without spin–orbit coupling, the layer's gap is 2.94 eV, direct or nearly so. The crystal's gap in HSE06 is 2.06 eV.", "In the DFT code's r²SCAN+rVV10, the layer's gap is 2.21 eV with spin–orbit coupling and 2.35 eV without.", "The shortest contact between the crystal's layers is Au–S, which may be partly a chemical bond, unlike those in the van der Waals crystals of our tests.", "The remaining notes are on the crystal's structure and ground state.", "The crystal's relaxation began in space group P2_1/c with 24 atoms in the primitive cell, and ended within 0.03 Å of the higher symmetry of space group Pnnm."]}, "run_times": {"this_property": ["r²SCAN+rVV10 single point, 3 runs (24 atoms, 36 k-points): 6 to 21 s each on 16 vCPUs, summing to 36 s.", "r²SCAN+rVV10 single point, 3 runs (12 atoms, cell with vacuum): from 13 s to 17 s (both of those: 12 k-points) on 4 vCPUs (Intel Xeon), summing to 46 s.", "r²SCAN+rVV10 relaxation in a fixed cell, 9 runs (12 atoms, 12 k-points, cell with vacuum): from 7 s to 26 s (both of those: 5 steps) on 16 vCPUs, summing to 2.1 min.", "r²SCAN+rVV10 single point with band energies, 6 runs (12 atoms, 12 k-points, cell with vacuum): from 9 s (bands at 28 k-points) to 35 s (bands at 41 k-points) on 16 vCPUs, summing to 98 s.", "HSE06 single point with band energies, 2 runs: 33 s (12 atoms, 10 k-points, bands at 5 k-points, cell with vacuum) and 88 s (24 atoms, 32 k-points, bands at 2 k-points) on 32 vCPUs (Intel Xeon).", "r²SCAN+rVV10+SOC single point with band energies, 2 runs (12 atoms, 8 k-points, cell with vacuum): 19 s (bands at 16 k-points) and 22 s (with a search for the band edges over many further k-points) on 16 vCPUs.", "Together these used 2.5 vCPU-hours."]}}